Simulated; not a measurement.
{"formula": "NbCoRh", "space_group": "Ima2", "property": "magnetocrystalline anisotropy and orbital moments", "method": {"name": "r²SCAN with spin–orbit coupling, in the projected form, by second variation, summed by tetrahedra, without the spins' canting", "program": "dft", "known_error": "On 20 ferromagnetic metals in our tests, given their measured structures and orders, it had the measured easy direction for 16 and the anisotropy constant within a factor of two for 10, but another order can reverse its sign. r²SCAN has no unique form for spins that can tilt. On 60 random magnets with small cells, in the DFT code but with smearing, older PAW data and coarser k-meshes, the spin–orbit part in its multicollinear form, which we trust less, differed from the projected form's by a median of 21%, and had the other sign for 6."}, "notes": ["The anisotropy is for 0 K, and includes the dipolar energy. We haven't tested the orbital moments against measurements.", "The remaining notes are on the crystal's structure and ground state.", "r²SCAN puts the magnetic metals Cr, Fe and Co too low in energy beside many of their compounds, so one that has been made can seem unstable, most of all where that element is among its competing phases.", "r²SCAN can give a metal moments that are too large, or that the real one lacks, and can choose the wrong order."], "structure": {"cell": {"a": 4.718, "b": 6.023, "c": 5.95}, "sites": [["Nb", "4b", 0.25, 0.1614, 0], ["Co", "4a", 0, 0, 0.342], ["Rh", "4b", 0.25, 0.6476, 0.2027]], "relaxed_in": "r²SCAN", "starting_structure": "a calculated one from the Alexandria database"}, "values": {"anisotropy_constant_MJ_per_m3": 0.21, "anisotropy_energy_meV_per_magnetic_atom": 0.054, "easy_axis": "b", "hard_axis": "a", "direction_is_clear_of_the_k_point_error": false, "orbital_moments_μB": {"spins along b": {"Nb": 0.003, "Co": 0.056, "Rh": 0.01}, "spins along c": {"Nb": -0.005, "Co": 0.047, "Rh": 0.004}}}, "ground_state": {"method": "r²SCAN", "program": "dft", "energy_above_hull_meV_per_atom": 60, "magnetic_order": "antiferromagnetic"}, "notes_on_the_results": {"notes": ["In the calculated order, spins are parallel out to 2.36 Å, and opposed in all of the Co–Co pairs at 4.23 Å and in none at 4.72 Å. The real crystal's pattern can be another.", "Spin–orbit coupling is added to the collinear state by second variation. In r²SCAN the spin moments within atomic spheres are Nb ±0.07, Co ±1.23, Rh ±0.05 μB.", "The easiest direction comes out as b. Spins along c cost 0.054 meV per magnetic atom more, and along a, the hardest, 0.208. The barrier between the first two is K = 0.206 MJ/m³, to within about 0.134 from the k-points and how they are summed. K is too near its error, so which direction is easier isn't settled.", "In meV per magnetic atom, the energy along c less that along b is made of +0.128 from spin–orbit coupling in second variation with smearing, −0.071 from removing the smearing and −0.003 from the dipolar fields between the atoms (without a sample's shape). Half the change in each element's spin–orbit energy is Nb −0.014, Co −0.016, Rh +0.158. That splits what two elements cause together equally between them, and would add up to the first part if second order were exact. The shares leave out what removing the smearing adds, so they are at best a rough guide to which element causes the anisotropy.", "Orbital moments are means over a site's atoms, projected on orthogonalised (Löwdin) atomic orbitals, in second variation, and positive where parallel to the atom's spin.", "The dipolar part is summed over the spin density of the run without spin–orbit coupling. It leaves out each atom's field on itself, taking an atom to be all the points that lie nearest to it.", "In its projected form, r²SCAN sees the spin density only along the direction that is being tested, so a tilt of the spins away from that direction has no exchange field. Symmetry lets the spins cant when they lie along some of these directions. The projected form leaves out the energy of that canting, which can exceed the whole anisotropy, and reverse its sign.", "The finest k-mesh has 6,750 points. The directions' energies are summed on it by tetrahedra, which have no smearing but converge more slowly with the k-mesh. The density, the spin and orbital moments and the elements' shares have a Gaussian smearing of 0.1 eV. The PAW data and the cutoff, of 561 eV, are the defaults of the DFT code."]}, "run_times": {"this_property": ["r²SCAN single point (12 atoms, 250 k-points, spin-polarised): 27 s on 8 vCPUs (Intel Xeon).", "NumPy and SciPy, dipolar sum over the spin density: 3 s on 8 vCPUs (Intel Xeon).", "r²SCAN single point with force-theorem magnetic anisotropy, continued from the converged state, 2 runs (12 atoms, 250 k-points, spin-polarised): 5.5 min (2,000-point k-mesh for the non-self-consistent bands) and 15 min (6,750-point k-mesh for the non-self-consistent bands) on 8 vCPUs (Intel Xeon).", "Together these used 2.9 vCPU-hours."]}}